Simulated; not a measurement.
{"formula": "CrPaTe4", "space_group": "C2/m", "property": "magnetic ground state among collinear orders", "method": {"name": "r²SCAN+rVV10", "program": "dft", "known_error": "On insulators without a U in our tests, it told rightly whether a magnet has a net moment or is an antiferromagnet in 124 of 135, missed measured ordered moments by 0.4 μB on average, and gave an order to 9 of 22 that really have none. Its competing phases and elements may have used any of our builds. Put on one zero, their energies agreed within 0.13 meV per atom in nine of ten, but about one magnetic run in fifty ended in another state."}, "notes": ["The moments are spins alone, and a site's is that within a sphere whose radius is about 0.4 of its atom's shortest bond.", "A label such as Te1 counts that element's sites, in the structure's order.", "The values with spin–orbit coupling rest on a further run, with no atom moved and the spins started along c. All the others leave it out.", "Few compounds of Pa have been made, so a missing competing phase is likelier than usual.", "Without a U, the gap in r²SCAN+rVV10 of a compound with moments on an open d shell can be several times too narrow.", "With spin–orbit coupling a gap in r²SCAN+rVV10 is usually too narrow, so it needn't be nearer the real one than the gap without."], "caution": "Some of these results are doubtful; see the notes after them.", "values": {"magnetic_order": "antiferromagnetic", "kind_of_order_is_decided_in_this_method": true, "net_moment_μB_per_formula_unit": 0.0, "site_moments_μB": {"Cr": [3.23, -3.23], "Te1": [0.05, -0.05], "Te2": [0.11, -0.11]}, "with_spin_orbit": {"sizes_of_spin_moments_μB": {"Cr": 3.24}}, "without_it_on_the_same_k_points": {"sizes_of_spin_moments_μB": {"Cr": 3.23}}, "list_of_orders": [{"order": "the ground state's order (spins opposed in none of the Cr–Cr pairs at 4.16 Å, all at 6.84 Å and all at 7.86 Å)", "energy_meV_per_magnetic_atom": -4.3}, {"order": "spins opposed in none of the Cr–Cr pairs at 4.16 Å, half at 6.84 Å and all at 7.86 Å", "energy_meV_per_magnetic_atom": -2.4}, {"order": "spins opposed in none of the Cr–Cr pairs at 4.16 Å, none at 6.84 Å and all at 7.86 Å", "energy_meV_per_magnetic_atom": -1.7}, {"order": "parallel spins", "energy_meV_per_magnetic_atom": 0}, {"order": "spins opposed in all of the Cr–Cr pairs at 4.16 Å, none at 6.84 Å and half at 7.86 Å", "energy_meV_per_magnetic_atom": 50}]}, "structure": {"cell": {"a": 15.298, "b": 4.167, "c": 6.826, "beta": 117.19}, "sites": [["Cr", "2a", 0, 0, 0], ["Pa", "2d", 0, 0.5, 0.5], ["Te", "4i", 0.1303, 0, 0.8151], ["Te", "4i", 0.3788, 0, 0.7353]], "relaxed_in": "r²SCAN+rVV10", "starting_structure": "a calculated one from the Alexandria database"}, "ground_state": {"method": "r²SCAN+rVV10", "program": "dft", "energy_above_hull_meV_per_atom": 53}, "notes_on_the_results": {"notes": ["By their coarse meshes of k-points, the list's energies can be several meV off.", "Spins are parallel out to 4.17 Å, and opposed in all of the Cr–Cr pairs at 6.83 Å and in all at 7.86 Å. The spins form alternating (001) layers, 6.1 Å apart.", "This is the lowest state found from seven collinear starts. The list's distances and energies, per Cr, are from rougher runs with fewer k-points, on the structure relaxed from parallel spins. With the two compared states relaxed and with the full k-points, this state lies 3.8 meV per Cr below parallel spins. The list leaves out further states, from +3.1 up."]}}